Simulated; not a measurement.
{"formula": "Ag2InBS4", "space_group": "I-4", "property": "quasiparticle band gap", "method": {"name": "G₀W₀ from r²SCAN with the DFT code's correction for the incomplete basis, without phonons or spin–orbit coupling, but for the values that name the coupling", "program": "The DFT code, with the basis correction from", "known_error": "In our tests on 29 compounds of Ag, G₀W₀ from r²SCAN with the basis correction and the self-energy's diagonal alone missed 16 measured band gaps by 0.2 eV on average (by 7% in the median) and by 0.4 at worst, and was too wide in 4 and too narrow in 12. It lay from 0.27 eV below to 0.70 eV above the 13 measured optical gaps, which excitons can lower, and differed from them by 9% in the median. Spin–orbit coupling was included in those tests."}, "notes": ["For the gap with spin–orbit coupling, each band edge is moved as the coupling moves it in r²SCAN.", "Excitons absorb light below this gap: by some tens of meV in a covalent semiconductor, by up to several tenths of an eV in an oxide, and by 1 to 4 eV where molecular ions or separate groups, such as NO₂⁻ or VO₄³⁻, hold them.", "Coordinates of k are in the reciprocal axes of the conventional cell."], "structure": {"cell": {"a": 5.657, "c": 10.108}, "sites": [["Ag", "2a", 0, 0, 0], ["Ag", "2c", 0, 0.5, 0.25], ["In", "2b", 0, 0, 0.5], ["B", "2d", 0, 0.5, 0.75], ["S", "8g", 0.1993, 0.2954, 0.6437]], "relaxed_in": "r²SCAN", "starting_structure": "a calculated one, made by putting other elements into a structure from the Materials Project or the Crystallography Open Database and relaxing it with the learned potential PET-OMat"}, "values": {"band_gap_eV": 2.36, "gap_type": "indirect", "valence_top_at": "near k = (0.55, 0.01, 0)", "conduction_bottom_at": "Γ", "least_direct_gap_eV": 2.57, "least_direct_gap_at": "Γ", "numerical_error_eV": 0.25, "quasiparticle_weight_at_valence_top": 0.77, "quasiparticle_weight_at_conduction_bottom": 0.8, "gap_between_the_same_states_in_r²SCAN_eV": 1.46, "gap_between_the_same_states_with_bare_exchange_eV": 8.5, "band_gap_with_spin_orbit_eV": 2.35, "least_direct_gap_with_spin_orbit_eV": 2.57}, "ground_state": {"method": "r²SCAN", "program": "dft", "energy_above_hull_meV_per_atom": 23, "band_gap_eV": 1.46, "magnetic_order": "none"}, "notes_on_the_results": {"notes": ["On 75 k-points, with the screening and the empty bands cut off at 100 eV, G₀W₀'s gap is an unconverged 2.04 eV between the final edge states. Extrapolating the mesh, from 32 and 75 points, changes that by +0.02 eV. The DFT code's own correction for the incomplete basis, taken from two further runs on that finer mesh, one without it and one with it and with the program's own choice of bands and screening cutoff, changes it by +0.31 eV. An edge lies between the mesh's points, where the correction is interpolated. The numerical error is about ±0.25 eV, mostly from the basis. The basis's share of that error isn't measured for this crystal, but is taken as 40% of the correction, and at least 0.25 eV.", "The compact d levels of Ag converge very slowly with the basis in GW, so where they form a band edge, the gap rests on the DFT code's correction for that basis, and may be off by a few tenths of an eV.", "Spin–orbit coupling changes r²SCAN's gap by under 0.02 eV.", "As is usual, this G₀W₀ takes only the self-energy's diagonal, and linearises the quasiparticle equation. The weights Z are from the runs without the basis correction.", "The DFT code gives the quasiparticle levels and their correction for the basis, and our own scripts extrapolate them in k-points and interpolate them onto a denser mesh of k-points."]}, "run_times": {"this_property": ["G₀W₀@r²SCAN quasiparticle energies with their ground state (8 atoms, 32 k-points, 406 bands, 100 eV screening cutoff): 26 s on 4 vCPUs (AMD EPYC).", "G₀W₀@r²SCAN quasiparticle energies with their ground state (8 atoms, 75 k-points, 406 bands, 100 eV screening cutoff): 17 s on 16 vCPUs (AMD EPYC).", "r²SCAN single point with band energies, 2 runs (8 atoms, 4×4×4 k-mesh): 8 s (bands at 1 k-point) and 9 s (bands at 12 k-points) on 4 vCPUs (AMD EPYC).", "G₀W₀@r²SCAN quasiparticle energies without the basis correction, with their ground state (8 atoms, 75 k-points, 406 bands, 100 eV screening cutoff): 4.6 min on 4 vCPUs (Intel Xeon).", "G₀W₀@r²SCAN quasiparticle energies with the basis correction, with their ground state (8 atoms, 75 k-points, 250 bands, 100 eV screening cutoff): 4.0 min on 4 vCPUs (Intel Xeon).", "r²SCAN+SOC single point with band energies (8 atoms, 4×4×4 k-mesh, with a search for the band edges over many further k-points): 8 s on 16 vCPUs (AMD EPYC).", "Together these used 44 vCPU-minutes."]}}